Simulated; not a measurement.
{"reaction": "TaCl5(OH2) → TaCl5 + H2O", "what": "Loss of OH2 from aquapentachlorotantalum as a neutral molecule, in the gas", "ligands": {"OH2": "aqua"}, "about": "Each species is calculated as one uncharged molecule in vacuum, in its lowest form found, whatever its form in a real solid, liquid or vapour. Molecules are chosen to fill series, and some have never been made.", "series": ["Loss of OH2 from MCl5(OH2) as a neutral molecule, in the gas", "Loss of L from TaCl5L as a neutral molecule, in the gas"], "method": {"program": "The DFT code, in Gaussian basis sets, with all electrons and scalar relativity (X2C).", "structures": "Shapes, conformers and spins were searched with the learned potential OrbMol-v2. The lowest few of each spin were then relaxed in PBE0-D3(BJ), which also gave the harmonic vibrations. That used x2c-TZVPPall on C and H, and the energies' basis on other atoms.", "energies": "Single points on those structures, each with a search for lower electronic states, in x2c-TZVPPall (quadruple zeta from K on) with added diffuse functions, and with no counterpoise correction. Open shells are unrestricted, and so is a singlet where that lowers it. Each species has the spin that is lowest in ωB97M-V, which is the main method. ωB97M(2) is a double hybrid.", "CCSD(T)": "On restricted Hartree–Fock orbitals, in x2c-TZVPPall, plus MP2's change on going to x2c-QZVPPall with added diffuse functions. Hf to Hg instead have cc-pwCVTZ-PP and cc-pwCVQZ-PP, with core potentials. The valence is correlated, with any shells just under it, and the rest is frozen. It isn't extrapolated to a complete basis.", "thermal_terms": "An ideal gas at 1 bar, of rigid rotors with PBE0-D3(BJ)'s unscaled harmonic vibrations. The entropy of modes under about 100 cm⁻¹ is damped by Grimme's formula. Only one conformer counts, so entropies and free energies of floppy molecules are rough. All the methods share these terms, and the spin–orbit shift.", "charges_and_bond_orders": "Intrinsic charges and spin populations come from the DFT code's own form of intrinsic atomic orbitals, and bond orders are Wiberg–Mayer indices in similar orbitals.", "spin_orbit_coupling": "Its shift is that of self-consistent two-component PBE0, in a triple-zeta basis with spin–orbit core potentials on heavy atoms. A light degenerate radical has its first-order lowering instead, and a free F, Cl or Br atom has its hydride's shift plus that lowering (an atom's from the DFT code's built-in PBE atom)."}, "check_against_measurements": "This reaction counts as unchecked, as the check had too few cases like it. On 25 measured binding enthalpies of neutral ligands (mostly CO on transition metals, and amines and ethers on group 13), ωB97M-V is off by a mean of 13 kJ/mol (12%), and misses the marks that were set beforehand.", "check_of_the_search": "Of 139 random reactions that were searched again, with 2.5 times the effort and other random starts, 0 of 263 species and 2 of 32 saddles came out over 4 kJ/mol lower. The largest fall in a barrier was 41 kJ/mol (13%). The reaction enthalpies moved by a mean of 0.1 kJ/mol (0.04%). That leaves out 1 whose repeat hadn't ended.", "products_less_reactants": {"enthalpy_at_298_K_kJ_per_mol": {"ωB97M-V": 72.8, "PBE0-D3(BJ)": 66.0, "r²SCAN-D4": 69.5, "ωB97M(2)": 72.4, "CCSD(T)": 69.8}, "agreement": "The 5 values agree on its sign. They span 7 kJ/mol, or 9% of ωB97M-V's.", "its_parts_kJ_per_mol": {"ωB97M-V electronic energy": 80.8, "spin–orbit shift": -0.6, "PBE0-D3(BJ) zero-point energy": -10.2, "heating to 298 K": 2.9}, "PBE0-D3(BJ)_entropy_at_298_K_J_per_mol_K": 129, "ωB97M-V_Gibbs_energy_at_1_bar_kJ_per_mol": {"298 K": 34, "500 K": 9, "700 K": -16}, "D3(BJ)_dispersion's_part_of_PBE0's_value_kJ_per_mol": 10.0}, "the_broken_bond_in_PBE0-D3(BJ)": {"ligand": "OH2", "distances_Å": {"Ta–O": 2.296}, "bond_order": 0.29, "relaxed_force_constant_N_per_m": 80, "ligand's_intrinsic_charge_e": 0.15, "ligand's_Bader_charge_e": 0.06, "electronic_energy_to_part_the_unrelaxed_fragments_kJ_per_mol": 104, "their_relaxation_afterwards_kJ_per_mol": {"the rest": -28, "the ligand": -1}}, "ceilings_on_the_rate": {"method": "A rough ceiling, as no path was searched: the equilibrium constant, times the rate at which the two products would rejoin if every collision of hard spheres 5 Å across did so, and at most kT/h. A barrier to rejoining, a change of spin or the need to line up makes the real rate lower, perhaps by powers of ten. It's the forward rate alone, in the high-pressure limit, so a small molecule at a reactor's pressure can be far slower, and a surface far faster. The rates aren't checked against measurements, and an error of 10 kJ/mol changes one 8-fold at 300 °C. The methods share their entropies, whose error can be tenfold too, and isn't in the spread.", "200 °C": {"log10_of_the_rate_per_s": {"ωB97M-V": 8.6, "PBE0-D3(BJ)": 9.4, "r²SCAN-D4": 9.0, "ωB97M(2)": 8.7, "CCSD(T)": 8.9}, "spread_across_methods_in_powers_of_ten": 0.7, "in_ωB97M-V": {"set_by": "the products' parting", "ΔH_kJ_per_mol": 71, "log10_of_the_prefactor_of_exp(−ΔH/RT)_per_s": 16.5}}, "300 °C": {"log10_of_the_rate_per_s": {"ωB97M-V": 9.9, "PBE0-D3(BJ)": 10.6, "r²SCAN-D4": 10.2, "ωB97M(2)": 10.0, "CCSD(T)": 10.2}, "spread_across_methods_in_powers_of_ten": 0.6, "in_ωB97M-V": {"set_by": "the products' parting", "ΔH_kJ_per_mol": 70, "log10_of_the_prefactor_of_exp(−ΔH/RT)_per_s": 16.3}}, "400 °C": {"log10_of_the_rate_per_s": {"ωB97M-V": 10.8, "PBE0-D3(BJ)": 11.4, "r²SCAN-D4": 11.1, "ωB97M(2)": 10.9, "CCSD(T)": 11.1}, "spread_across_methods_in_powers_of_ten": 0.5, "in_ωB97M-V": {"set_by": "the products' parting", "ΔH_kJ_per_mol": 68, "log10_of_the_prefactor_of_exp(−ΔH/RT)_per_s": 16.2}}}, "species": [{"species": "TaCl5(OH2)", "name": "aquapentachlorotantalum", "formula": "H2Cl5OTa", "spin": "singlet", "starts_relaxed": {"by the learned potential": 40, "by DFT, until clearly higher": 2}, "in_PBE0-D3(BJ)": {"bonds_to_the_centre": [{"ligand": "Cl", "count": 2, "distances_Å": {"Ta–Cl": 2.327}, "bond_order": 0.91, "relaxed_force_constant_N_per_m": 183, "ligand's_intrinsic_charge_e": -0.32}, {"ligand": "Cl", "count": 1, "distances_Å": {"Ta–Cl": 2.25}, "bond_order": 1.13, "relaxed_force_constant_N_per_m": 290, "ligand's_intrinsic_charge_e": -0.2}, {"ligand": "Cl", "count": 1, "distances_Å": {"Ta–Cl": 2.307}, "bond_order": 0.97, "relaxed_force_constant_N_per_m": 226, "ligand's_intrinsic_charge_e": -0.29}, {"ligand": "Cl", "count": 1, "distances_Å": {"Ta–Cl": 2.34}, "bond_order": 0.89, "relaxed_force_constant_N_per_m": 196, "ligand's_intrinsic_charge_e": -0.35}, {"ligand": "OH2", "count": 1, "distances_Å": {"Ta–O": 2.296}, "bond_order": 0.29, "relaxed_force_constant_N_per_m": 80, "ligand's_intrinsic_charge_e": 0.15}], "angles_degrees": {"Cl–Ta–Cl": [88, 89, 95, 96, 101, 158, 168], "Cl–Ta–O": [79, 83, 85, 178]}, "centre's_charge_e": {"intrinsic": 1.33, "Bader": 2.69}, "dipole_moment_D": 3.19, "highest_filled_level_eV": -8.57, "orbital_gap_eV": 5.23, "zero_point_energy_kJ_per_mol": 84.1, "entropy_at_298_K_J_per_mol_K": 458, "strongest_harmonic_infrared_bands_[cm⁻¹,km/mol]": [[362, 312], [511, 266], [1597, 126], [3792, 56], [3895, 95]], "atoms_Å": "Ta 0.000 0.000 0.000; Cl -0.251 1.955 1.236; Cl 1.140 0.771 -1.781; Cl -0.239 -2.243 -0.569; Cl 1.846 -0.542 1.273; Cl -2.116 0.389 -0.920; O -1.223 -0.769 1.784; H -1.782 -1.514 1.538; H -1.782 -0.078 2.155"}}, {"species": "TaCl5", "name": "tantalum pentachloride", "formula": "Cl5Ta", "spin": "singlet", "starts_relaxed": {"by the learned potential": 16, "by DFT, until clearly higher": 3}, "in_PBE0-D3(BJ)": {"bonds_to_the_centre": [{"ligand": "Cl", "count": 3, "distances_Å": {"Ta–Cl": 2.264}, "bond_order": 1.07, "relaxed_force_constant_N_per_m": 247, "ligand's_intrinsic_charge_e": -0.23}, {"ligand": "Cl", "count": 2, "distances_Å": {"Ta–Cl": 2.313}, "bond_order": 0.95, "relaxed_force_constant_N_per_m": 227, "ligand's_intrinsic_charge_e": -0.3}], "angles_degrees": {"Cl–Ta–Cl": [90, 120, 180]}, "centre's_charge_e": {"intrinsic": 1.3, "Bader": 2.6}, "dipole_moment_D": 0.01, "highest_filled_level_eV": -9.15, "orbital_gap_eV": 5.49, "zero_point_energy_kJ_per_mol": 17.2, "entropy_at_298_K_J_per_mol_K": 399, "strongest_harmonic_infrared_bands_[cm⁻¹,km/mol]": [[140, 9], [166, 10], [371, 182], [409, 194]], "atoms_Å": "Ta 0.000 0.000 0.000; Cl -1.525 -1.192 -1.175; Cl 1.696 -1.302 -0.883; Cl 0.947 1.844 -0.910; Cl -1.696 1.304 0.880; Cl 0.581 -0.656 2.087"}}, {"species": "H2O", "name": "water", "formula": "H2O", "smiles": "O", "spin": "singlet"}], "run_times": ["search over shapes, conformers and spins, with the learned potential OrbMol-v2, 3 runs (3 to 9 atoms): 13 to 55 s each on 4 vCPUs (AMD EPYC).", "PBE0-D3(BJ) relaxations and vibrations, in the DFT code (9 atoms): 649 s on 8 vCPUs (AMD EPYC).", "single points in four functionals, with PBE0's charges and bond orders, in the DFT code (9 atoms): 115 s on 8 vCPUs (AMD EPYC).", "PBE0-D3(BJ) relaxations and vibrations, in the DFT code, 2 runs (3 to 6 atoms): 7 to 386 s each on 4 vCPUs (AMD EPYC).", "single points in four functionals, with PBE0's charges and bond orders, in the DFT code, 2 runs (3 to 6 atoms): 13 to 61 s each on 4 vCPUs (AMD EPYC).", "PBE0 single points without and with spin–orbit coupling, in the DFT code, 3 runs (3 to 9 atoms): 3 to 23 s each on 4 vCPUs (AMD EPYC).", "CCSD(T) in a triple-zeta basis, and MP2 in a quadruple-zeta one, in the DFT code, 2 runs (6 to 9 atoms): 49 to 170 s each on 16 vCPUs (AMD EPYC).", "CCSD(T) in a triple-zeta basis, and MP2 in a quadruple-zeta one, in the DFT code (3 atoms): 3 s on 4 vCPUs (AMD EPYC).", "PBE0-D3(BJ) single points of the two unrelaxed fragments, in the DFT code (6 atoms): 38 s on 4 vCPUs (AMD EPYC)."]}